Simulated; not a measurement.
{"formula": "Co2NiPt", "space_group": "P4/mmm", "property": "magnetic moments under pressure", "method": {"name": "r²SCAN, from cells of slightly less and more volume with the shape and atoms relaxed, at 0 K", "program": "dft", "known_error": "In our tests of r²SCAN on three strongly magnetic metals, the net moment's fall with pressure was within 12% of the measured one in two of them, but three times too small in YFe₂, and in 29 crystals whose d ln m/d ln V was 1 or more, another meta-GGA found no magnetic order in half, and typically differed by a factor of two in the rest."}, "notes": ["The values leave out spin–orbit coupling.", "The remaining notes are on the crystal's structure and ground state.", "r²SCAN puts the magnetic metals Cr, Fe and Co too low in energy beside many of their compounds, so one that has been made can seem unstable, most of all where that element is among its competing phases.", "r²SCAN can give a metal moments that are too large, or that the real one lacks, and can choose the wrong order."], "values": {"log_moment_slope_with_log_volume": 0.48, "hydrostatic_bulk_modulus_GPa": 224}, "structure": {"cell": {"a": 3.593, "c": 3.732}, "sites": [["Co", "2e", 0, 0.5, 0.5], ["Ni", "1a", 0, 0, 0], ["Pt", "1c", 0.5, 0.5, 0]], "relaxed_in": "r²SCAN", "starting_structure": "a calculated one from the Alexandria database"}, "ground_state": {"method": "r²SCAN", "program": "dft", "energy_above_hull_meV_per_atom": 16, "magnetic_order": "ferromagnetic"}, "notes_on_the_results": {"notes": ["With 2% less and more volume (steps of 0.02 in ln V), and the shape and atoms relaxed, in the same magnetic order, the pressure changes by +4.69 and −4.27 GPa, which is a bulk modulus of 224 GPa. Each 1% of volume changes a by 0.32% and c by 0.36%.", "The integral of the spin density's size, which is 1.48 μB per atom, changes by −1.01% when squeezed and by +0.90% when stretched, so d ln m/d ln V is 0.48. The net moment changes by −0.046 and +0.039 μB per formula unit.", "The remaining notes are on the crystal's structure and ground state.", "The crystal lies 16 meV per atom above another structure of this formula, one from our own calculations in space group Cmcm."]}, "run_times": {"this_property": ["r²SCAN relaxation in a fixed cell, 7 runs (4 atoms, 4,312 k-points, spin-polarised, 1 step): 11 to 16 s each on 16 vCPUs (AMD EPYC), summing to 92 s."]}}